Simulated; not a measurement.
{"formula": "BiIrS", "space_group": "P2_13", "property": "spin–orbit splittings at the band edges", "method": {"name": "r²SCAN with spin–orbit coupling", "program": "dft", "known_error": "In our tests on 11 semiconductors with no atom heavier than tellurium, r²SCAN's split-off energies were typically 5% under the measured ones (in Carrier and Wei, arXiv:cond-mat/0403409), while its gaps are usually too narrow, and its spin splittings have had only one test against measurement (Sakano et al., arXiv:1205.3005)."}, "notes": ["The bands, and so the gap, were made self-consistent with spin–orbit coupling, with no atom moved.", "Coordinates of k are in the reciprocal axes of the conventional cell.", "The remaining notes are on the crystal's structure and ground state.", "Without spin–orbit coupling, the gap in r²SCAN of a compound of Pb, Bi or Po can be far wider than the real one, as it is in PbTe and Bi₂Te₃.", "With spin–orbit coupling a gap in r²SCAN is usually too narrow, so it needn't be nearer the real one than the gap without."], "structure": {"cell": {"a": 6.185}, "sites": [["Bi", "4a", 0.3713, 0.3713, 0.3713], ["Ir", "4a", 0.0217, 0.0217, 0.0217], ["S", "4a", 0.6176, 0.6176, 0.6176]], "relaxed_in": "r²SCAN", "starting_structure": "a calculated one from the Materials Project"}, "values": {"r²SCAN_gap_without_the_coupling_eV": 0.96, "r²SCAN_gap_with_the_coupling_eV": 0.78, "valence_top_at": "near k = (0.37, 0, 0.34)", "conduction_bottom_at": "near k = (0.47, 0.47, 0.47)", "valence_spin_splitting_meV": 370, "conduction_spin_splitting_meV": 33}, "ground_state": {"method": "r²SCAN", "program": "dft", "energy_above_hull_meV_per_atom": 0, "magnetic_order": "none"}, "notes_on_the_results": {"notes": ["Without the coupling, neither edge is a threefold level that lies clear of the other bands, so no split-off energy is given.", "Spins at the valence edge: the band's two branches lie 375 meV apart. The edge is a valley away from the k-points at which time reversal makes them meet, so it has no Rashba coefficient.", "Spins at the conduction edge: the next level's spin isn't opposed to the edge's. The edge and the nearest level with an opposed spin lie 33 meV apart. The edge lies 0.055 Å⁻¹ from R, where time reversal makes them meet, and 26 meV lower than the band there. At R the level is fourfold, or nearly, so no one Rashba coefficient describes it."]}, "run_times": {"this_property": ["r²SCAN+SOC single point with band energies (12 atoms, 54 k-points, with a search for the band edges): 3.1 min on 16 vCPUs (AMD EPYC)."]}}